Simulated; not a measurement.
{"formula": "CdZnSe2", "space_group": "P3m1", "property": "spin–orbit splittings at the band edges", "method": {"name": "r²SCAN with spin–orbit coupling", "program": "dft", "known_error": "In our tests on 11 semiconductors with no atom heavier than tellurium, r²SCAN's split-off energies were typically 5% under the measured ones (in Carrier and Wei, arXiv:cond-mat/0403409), while its gaps are usually too narrow, and its spin splittings have had only one test against measurement (Sakano et al., arXiv:1205.3005)."}, "notes": ["The bands, and so the gap, were made self-consistent with spin–orbit coupling, with no atom moved.", "The remaining notes are on the crystal's structure and ground state.", "The gap in r²SCAN+rVV10 is typically 20 to 30% too narrow, by our tests."], "structure": {"cell": {"a": 4.13, "c": 6.857}, "sites": [["Cd", "1a", 0, 0, 0], ["Zn", "1b", "1/3", "2/3", 0.492], ["Se", "1a", 0, 0, 0.3836], ["Se", "1b", "1/3", "2/3", 0.8476]], "relaxed_in": "r²SCAN+rVV10", "starting_structure": "a calculated one from the Open Quantum Materials Database"}, "values": {"r²SCAN_gap_without_the_coupling_eV": 1.27, "r²SCAN_gap_with_the_coupling_eV": 1.15, "valence_top_at": "Γ", "conduction_bottom_at": "Γ", "valence_split_off_energy_eV": 0.35, "valence_spin_splitting_meV": 0, "valence_spin_splitting_coefficient_α_eV_Å": "under 0.05", "conduction_spin_splitting_meV": 0, "conduction_spin_splitting_coefficient_α_eV_Å": "under 0.05"}, "measured": ["Measured on ZnCdSe2 (alloy, F-43m): band gap 2.1 eV (experimental value quoted from Adachi's 2009 compilation)."], "ground_state": {"method": "r²SCAN+rVV10", "program": "dft", "energy_above_hull_meV_per_atom": 29, "magnetic_order": "none"}, "notes_on_the_results": {"notes": ["Without the coupling, the valence edge at Γ has three levels within 275 meV. With it, the second pair of levels there lies 142 meV lower than the first, and the third 501 meV lower. That fits one threefold level which the crystal field has split, with a split-off energy of 352 meV, though the levels' orbitals weren't examined.", "Without the coupling, the conduction edge isn't a threefold level that lies clear of the other bands, so it gets no split-off energy.", "Spins at the valence edge: the band's two branches lie within 1 meV of each other. Near Γ they have no splitting that is linear in k, or one with a coefficient under 0.05 eV Å.", "Spins at the conduction edge: the band's two branches lie within 1 meV of each other. Near Γ they have no splitting that is linear in k, or one with a coefficient under 0.05 eV Å.", "The remaining notes are on the crystal's structure and ground state.", "Another structure of this formula, one built by analogy in space group I-42d, lies 25 meV per atom below the crystal."]}, "run_times": {"this_property": ["r²SCAN single point, 2 runs (4 atoms): 5 s (144 k-points) and 8 s (450 k-points) on 4 vCPUs (AMD EPYC).", "r²SCAN single point with band energies, 2 runs (4 atoms, 144 k-points): 7 s (bands at 4 k-points) and 10 s (bands at 82 k-points) on 4 vCPUs (AMD EPYC).", "r²SCAN+SOC single point with band energies (4 atoms, 144 k-points, with a search for the band edges over many further k-points): 10 s on 16 vCPUs (AMD EPYC).", "Together these used 4.7 vCPU-minutes."]}}